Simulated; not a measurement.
{"formula": "HgCd2Te3", "space_group": "Cmc2_1", "property": "electric field gradients and quadrupole couplings", "method": {"name": "r²SCAN+rVV10", "program": "dft", "known_error": "These runs use's own PAW data, which differ from the ground state's."}, "notes": ["The gradients are for atoms at rest. Vzz is the tensor's principal value of largest size. A coupling is the size of eQVzz/h, for the isotope's tabulated quadrupole moment Q (Stone, IAEA, INDC(NDS)-0833, 2021). A site's number counts its element's sites in the structure's order.", "Spin–orbit coupling is left out, which can move the gradients at and beside Hg and Te. In our tests it moved some heavy elements' by next to nothing, and Bi's in Bi₂Se₃ by over half.", "We haven't compared a gradient at Hg with measurement, so the known error doesn't cover it.", "The remaining notes are on the crystal's structure and ground state.", "The ground state's two gaps alone don't show whether spin–orbit coupling has inverted the bands.", "Without spin–orbit coupling, a narrow gap in r²SCAN+rVV10 of a compound of Sb, Te, Hg or Tl can be too wide as well as too narrow.", "With spin–orbit coupling a gap in r²SCAN+rVV10 is usually too narrow, unless the bands are inverted, so it needn't be nearer the real one than the gap without."], "caution": "Some of these results are doubtful; see the notes after them.", "values": {"sites": {"Hg": {"Vzz_1e21_V_per_m2": 0.29, "asymmetry": 0.62, "Vzz_axis": "along a", "isotope": "201Hg", "quadrupole_coupling_size_MHz": 2.71, "highest_NQR_line_MHz": 1.44}, "Cd": {"Vzz_1e21_V_per_m2": 0.116, "asymmetry": 0.45}, "Te1": {"Vzz_1e21_V_per_m2": 8.62, "asymmetry": 0.93}, "Te2": {"Vzz_1e21_V_per_m2": 7.17, "asymmetry": 0.17}}}, "structure": {"cell": {"a": 13.802, "b": 7.971, "c": 7.563}, "sites": [["Hg", "4a", 0, 0.1668, 0], ["Cd", "8b", 0.1669, 0.3333, 0.4988], ["Te", "4a", 0, 0.167, 0.374], ["Te", "8b", 0.1669, 0.3338, 0.8723]], "relaxed_in": "r²SCAN+rVV10", "starting_structure": "a calculated one from the Open Quantum Materials Database"}, "ground_state": {"method": "r²SCAN+rVV10", "program": "dft", "energy_above_hull_meV_per_atom": 8, "magnetic_order": "none"}, "notes_on_the_results": {"notes": ["Where the asymmetry is near 1, Vzz's sign and axis say little."]}, "run_times": {"this_property": ["r²SCAN+rVV10 single point with electric field gradients (12 atoms, 90 k-points): 39 s on 4 vCPUs (Intel Xeon)."]}}